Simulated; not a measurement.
{"formula": "MoO3", "space_group": "Cmcm", "property": "band gap", "method": {"name": "HSE06, without phonons or spin–orbit coupling, but for the values that name the coupling", "program": "dft", "known_error": "In our tests on 150 semiconductors to which it gave 1 to 4 eV, HSE06 missed the measured gap by 0.3 eV on average, and was up to about 1 eV too narrow in ionic ones."}, "notes": ["Coordinates of k are in the reciprocal axes of the conventional cell."], "caution": "The crystal's structure or ground state is in some doubt; see the notes after the results.", "structure": {"cell": {"a": 3.744, "b": 14.083, "c": 3.725}, "sites": [["Mo", "4c", 0, 0.1058, 0.25], ["O", "4c", 0, 0.2239, 0.25], ["O", "4c", 0, 0.5847, 0.25], ["O", "4c", 0, 0.931, 0.25]], "relaxed_in": "r²SCAN+rVV10", "starting_structure": "a calculated one from the Materials Project"}, "values": {"band_gap_eV": 1.1, "gap_type": "indirect", "valence_top_at": "zone-boundary point k = (0.5, 0.5, 0.5)", "conduction_bottom_at": "zone-boundary point k = (0, 1, 0)", "least_direct_gap_eV": 1.92, "least_direct_gap_at": "Γ", "band_gap_with_spin_orbit_eV": 1.1}, "measured": ["Measured on MoO3 (orthorhombic alpha-MoO3, Pnma): band gap 3.2 eV.", "Measured on MoO3 (α, orthorhombic, Pnma): optical gap 3.1 eV (powder, 298 K, approximate, UV-Vis diffuse reflectance).", "Measured on MoO3 (orthorhombic alpha-MoO3, Pnma): smallest direct gap 3.2 eV (nanostructure, diffuse reflectance spectroscopy)."], "ground_state": {"method": "r²SCAN+rVV10", "program": "dft", "energy_above_hull_meV_per_atom": 47, "band_gap_eV": 0.34, "magnetic_order": "none"}, "notes_on_the_results": {"notes": ["Spin–orbit coupling doesn't change the gap in r²SCAN on this structure, and so is taken not to change HSE06's.", "The remaining notes are on the crystal's structure and ground state.", "The crystal lies 47 meV per atom above another structure of this formula, in space group P2_1/c."]}, "run_times": {"this_property": ["HSE06 single point with band energies (8 atoms, 189 k-points, bands at 2 k-points): 29 s on 16 vCPUs (AMD EPYC).", "r²SCAN single point, 2 runs (8 atoms): 2 s (100 k-points) and 6 s (384 k-points) on 4 vCPUs (AMD EPYC).", "r²SCAN single point with band energies, 3 runs (8 atoms, 280 k-points): from 5 s (bands at 27 k-points) to 11 s (bands at 215 k-points) on 4 vCPUs (AMD EPYC), summing to 21 s.", "r²SCAN+SOC single point with band energies (8 atoms, 144 k-points, with a search for the band edges): 23 s on 16 vCPUs (AMD EPYC).", "Together these used 16 vCPU-minutes.", "Of these, the runs added for a study of the band edges with spin–orbit coupling used 8.1 vCPU-minutes."]}}